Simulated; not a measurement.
{"formula": "Ag2GeTeS2", "space_group": "Imm2", "property": "Pockels effect", "method": {"name": "r²SCAN perturbation theory for χ⁽²⁾, the Raman tensors and the Born charges, and r²SCAN+rVV10 finite displacements for the vibrations at Γ, in a clamped cell at 0 K and at low optical frequency", "program": "The DFT code, with our own scripts for combining those by Veithen, Gonze and Ghosez's formula", "known_error": "The error of these figures isn't known, since our tests against measurement counted no such run."}, "notes": ["A direction in square brackets is a lattice vector's.", "The values leave out spin–orbit coupling.", "The remaining notes are on the crystal's structure and ground state.", "r²SCAN+rVV10 puts Cu's and Ag's filled d levels too high, so such a compound's gap is typically 0.6 to 1.1 eV too narrow, and can close."], "caution": "Some of these results are doubtful; see the notes after them.", "structure": {"cell": {"a": 4.113, "b": 11.938, "c": 6.065}, "sites": [["Ag", "4d", 0, 0.3204, 0], ["Ge", "2a", 0, 0, 0.0779], ["Te", "2b", 0, 0.5, 0.3006], ["S", "4d", 0, 0.1577, 0.2643]], "relaxed_in": "r²SCAN+rVV10", "starting_structure": "a calculated one, made by putting other elements into a structure from the Materials Project or the Crystallography Open Database and relaxing it with the learned potential PET-OMat"}, "values": {"largest_r_pm_per_V": null, "largest_n3r_pm_per_V": null, "largest_n3r_over_the_permittivity_along_the_field_pm_per_V": null}, "ground_state": {"method": "r²SCAN+rVV10", "program": "dft", "energy_above_hull_meV_per_atom": 37, "magnetic_order": "none"}, "notes_on_the_results": {"notes": ["This run failed a check, so its figures are only in these notes, as calculated, and aren't given as values. In r²SCAN+rVV10 the least direct gap is only 0.40 eV, under our limit of 0.7 eV, below which a response of third order depends strongly on the gap, and may not be converged.", "The electrons' response keeps r²SCAN's own gap, which is about 0.4 eV on its k-mesh, though a mesh can miss the band edges. The cell is clamped, as above its acoustic resonances, so the part that a piezoelectric strain adds is left out.", "r in pm/V, with its electrons' and its ions' parts in brackets, and x, y and z along a, b and c: r₄₂ = −10.0 (−7.51, −2.54), r₂₃ = −8.85 (−8.43, −0.42), r₅₁ = −2.36 (−1.88, −0.48), r₃₃ = +1.94 (+0.27, +1.68), r₁₃ = +1.86 (−1.59, +3.46), and symmetry gives the rest.", "The largest coefficient for any polarisation of the light and direction of the field is 10.9 pm/V, for light polarised at θ = 53° from z and φ = 90° from x, and a field along [011]. The clamped permittivity along that field is 11.2.", "Of that coefficient, taken as positive, the electrons give +8.82 pm/V and the ions +2.03. The ions' largest parts come from the vibrations at 103 cm⁻¹ (+1.13 pm/V, with its kinetic energy 48% on Ag and 45% on Te), 376 cm⁻¹ (−0.86 pm/V, with 80% on S and 20% on Ge) and 45 cm⁻¹ (+0.80 pm/V, with 69% on Ag, 16% on Ge and 11% on S).", "The electrons' refractive index n at low frequency is 3.271 for light polarised along a, 2.839 along b and 3.008 along c. A field E changes the refractive index n by −n³rE/2.", "The product n³r reaches 266 pm/V, for about the same light and field as r.", "The ratio of n³r to the clamped permittivity along the field reaches 23.7 pm/V, for about the same light and field as r."]}, "run_times": {"this_property": ["r²SCAN DFPT Raman tensors and χ⁽²⁾ with their ground state (6 atoms, 72 k-points, 2,592-point k-mesh for the density and further k-points of its own for the field's response): 11 min on 16 vCPUs (AMD EPYC).", "r²SCAN+rVV10 finite-difference Γ-point phonons with their ground state (6 atoms, 240 k-points): 54 s on 16 vCPUs (AMD EPYC).", "r²SCAN DFPT permittivity and Born charges with their ground state (6 atoms, 240 k-points, further k-points of its own for the field's response): 43 s on 16 vCPUs (AMD EPYC).", "Together these used 3.4 vCPU-hours."]}}